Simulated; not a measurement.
{"formula": "Li2PtTeO6", "space_group": "Pnn2", "property": "refractive index and optical absorption", "method": {"name": "r²SCAN by independent particles, moved to HSE06's gap, without excitons, local fields, phonons or spin–orbit coupling", "program": "dft", "known_error": "In our tests on 54 crystals with direct gaps over 1.2 eV, it missed the refractive index measured below the gap by 3% on average, while Abbe numbers were about a quarter too high, and absorption near the edge was often only half the measured."}, "notes": ["If p, d or f levels of Pt and Te form a band edge, spin–orbit coupling mixes them, which can brighten a weak or forbidden transition, though not one that parity forbids, and can shrink the spread between polarisations.", "If this gap lies between the filled and the empty d levels of Pt, excitations within that shell can absorb light far below it.", "The onsets share the error of HSE06's gap. We have no test on such crystals, and in our tests on nine compounds of Pd, Pt or Ir without moments, none an oxide, fluoride or chloride, HSE06 missed the measured gap by 0.3 eV on average, either way.", "Coordinates of k are in the reciprocal axes of the conventional cell.", "The remaining notes are on the crystal's structure and ground state.", "In our tests on compounds of Rh, Ir, Pd, Pt or Au with oxygen or a halogen, the gap in r²SCAN was typically 30 to 50% narrower than HSE06's, which may itself be too wide."], "values": {"refractive_index_at_long_wavelengths": 2.14, "electronic_permittivity": 4.57, "refractive_index_at_589_nm": 2.2, "refractive_index_at_589_nm_by_polarisation": {"along a": 2.09, "along b": 2.3, "along c": 2.23}, "birefringence_at_long_wavelengths": 0.189, "birefringence_at_589_nm": 0.209, "abbe_number": 22, "onset_of_direct_absorption_at_1_per_μm_eV": 3.76, "onset_above_band_gap_eV": 0.27, "onset_of_direct_absorption_at_10_per_μm_eV": 4.12, "direct_absorption_at_589_nm_per_μm": 0, "efficiency_of_an_ideal_solar_cell_0.5_μm_thick_by_direct_absorption_percent": 0.7}, "structure": {"cell": {"a": 4.81, "b": 5.182, "c": 8.374}, "sites": [["Li", "2a", 0, 0, 0], ["Li", "2b", 0, 0.5, 0.3953], ["Pt", "2a", 0, 0, 0.6024], ["Te", "2b", 0, 0.5, 0.7885], ["O", "4c", 0.2052, 0.3348, 0.6136], ["O", "4c", 0.2116, 0.8199, 0.7758], ["O", "4c", 0.2456, 0.3311, 0.9392]], "relaxed_in": "r²SCAN", "starting_structure": "a calculated one from the Open Quantum Materials Database"}, "ground_state": {"method": "r²SCAN", "program": "dft", "energy_above_hull_meV_per_atom": 0, "magnetic_order": "none"}, "notes_on_the_results": {"notes": ["Every transition is moved up by 1.30 eV, which makes the least direct gap 3.49 eV, as in HSE06. That is also its band gap.", "The transition across r²SCAN's least direct gap, at the zone-boundary point k = (0.5, 0.5, 0.5), is weak: its Kane energy 2|p|²/m is 0.08 eV, as a mean over polarisations (0.00 along a, 0.23 along b and 0.00 along c). The first transition at that point whose mean Kane energy is 1 eV or more lies 2.47 eV higher.", "Some polarisation reaches 1 per μm at 3.53 eV, and at 3.78 eV all of them do, a spread of 0.25 eV. By axis, it is first reached at 3.78 eV along a, 3.53 eV along b and 3.76 eV along c. In between, the strongest absorption falls back to 1.3 per μm, at 3.76 eV.", "Up to 10 eV, the mean ε₂, smoothed by 0.1 eV, has peaks of 2.6 at 4.7 eV and 6.5 at 6.7 eV."]}, "run_times": {"this_property": ["HSE06 single point with band energies (20 atoms, 75 k-points, bands at 11 k-points): 81 s on 16 vCPUs (Intel Xeon).", "r²SCAN single point with independent-particle optics (20 atoms, 72 k-points, 137 bands, k·p interpolation between the k-points): 2.0 min on 4 vCPUs (Intel Xeon).", "r²SCAN single point with independent-particle optics (20 atoms, 72 k-points, 1 k-point for the optics, 37 empty bands): 45 s on 4 vCPUs (Intel Xeon).", "Together these used 33 vCPU-minutes."]}}